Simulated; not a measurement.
{"formula": "Ta2VSe6", "space_group": "C2/m", "property": "relaxed structure and formation energy", "method": {"name": "r²SCAN+rVV10", "program": "dft", "known_error": "On layered crystals in our tests, it missed measured formation enthalpies by 0.08 eV per atom and volumes by 1.9% on average. Its competing phases and elements may have used any of our builds. Put on one zero, their energies agreed within 0.13 meV per atom in nine of ten, but about one magnetic run in fifty ended in another state."}, "notes": ["A learned potential took the relaxation's first steps, and DFT finished it. No distortion of lower symmetry was looked for, except any that an order of spins or orbitals brings, so the crystal may be unstable against one.", "The values with spin–orbit coupling rest on a further run, with no atom moved and the spins started along c. All the others leave it out.", "The hull is built from a list of measured and predicted phases of these elements, in the same method. Most of those were relaxed by a learned potential and then loosely by DFT, which in a few left the potential's cell as it was.", "In our tests the cohesive energies of 22 transition metals missed by 0.4 eV per atom on average, and a compound carries its elements' errors in proportion.", "A label such as Se1 counts that element's sites, in the structure's order.", "The formation energy is relative to bcc Ta, bcc V and trigonal Se.", "Our list of phases has no other structure of this formula, so none was compared.", "Without a U, r²SCAN+rVV10 can turn an insulating sulfide or selenide with moments into a metal, as r²SCAN did GaV₄S₈ in our tests, though most such metals had no gap in HSE06 either.", "r²SCAN+rVV10 can give a metal moments that are too large, or that the real one lacks, and can choose the wrong order."], "caution": "Some of these results are doubtful; see the notes after them.", "structure": {"cell": {"a": 16.34, "b": 3.529, "c": 7.545, "beta": 108.63}, "sites": [["Ta", "4i", 0.3499, 0, 0.6862], ["V", "2a", 0, 0, 0], ["Se", "4i", 0.1649, 0, 0.0792], ["Se", "4i", 0.1719, 0, 0.577], ["Se", "4i", 0.5059, 0, 0.7521]], "relaxed_in": "r²SCAN+rVV10", "before_relaxation": {"source": "a calculated one from the Alexandria database", "space_group": "C2/m", "cell": {"a": 17.347, "b": 3.468, "c": 8.062, "beta": 114.76}, "sites": [["Ta", "4i", 0.3422, 0, 0.6812], ["V", "2a", 0, 0, 0], ["Se", "4i", 0.1592, 0, 0.082], ["Se", "4i", 0.1728, 0, 0.5719], ["Se", "4i", 0.4999, 0, 0.7678]]}}, "values": {"formation_energy_eV_per_atom": -0.933, "energy_above_hull_meV_per_atom": 0, "cohesive_energy_eV_per_atom": 5.14, "band_gap_eV": 0.0, "states_at_fermi_level_per_eV_per_atom": 0.21, "unenhanced_sommerfeld_coefficient_mJ_per_K2_per_mol_of_atoms": 0.5, "density_g_per_cm3": 7.14, "volume_Å3_per_atom": 22.91, "magnetic_order": "antiferromagnetic", "kind_of_order_is_decided_in_this_method": true, "net_moment_μB_per_formula_unit": 0.0, "formation_energy_with_spin_orbit_eV_per_atom": -0.932, "band_gap_with_spin_orbit_eV": 0.0, "states_at_fermi_level_with_spin_orbit_per_eV_per_atom": 0.2, "dimensions_of_bonding": 2, "is_polar": false, "nearest_neighbours_Å": {"Ta–Se": 2.44, "V–Se": 2.57}, "neighbours": {"Ta": "6 Se at 2.44 to 2.76 Å and 2 V at 3.32 Å [TaSe₆ octahedron, uneven bonds, angles 83 to 101°]", "V": "6 Se (2 at 2.57 and 4 at 2.60 Å) and 4 Ta at 3.32 Å [VSe₆ octahedron, angles 84 to 96°]", "Se1": "2 Ta at 2.57 Å and 1 V at 2.57 Å", "Se2": "3 Ta (2 at 2.59 and 1 at 2.76 Å)", "Se3": "1 Ta at 2.44 Å and 2 V at 2.60 Å"}, "shortest_distances_of_other_pairs_Å": {"Ta–Ta": 3.53, "V–V": 3.53}, "lowest_mixture_of_other_formulas": [{"formula": "TaVSe4", "space_group": "C2/m", "share_of_atoms": 0.667, "formation_energy_eV_per_atom": -0.917, "structure_is_from": "Alexandria"}, {"formula": "TaSe2", "space_group": "P6_3/mmc", "share_of_atoms": 0.333, "formation_energy_eV_per_atom": -0.938, "structure_is_from": "the Materials Project"}], "energy_above_that_mixture_meV_per_atom": -9}, "notes_on_the_results": {"notes": ["The states at the Fermi level are averaged over about 0.1 eV. Its bands overlap so little that this average may be what gives it most of them, so they and the Sommerfeld coefficient are only rough.", "Through its 6 Se, Ta shares edges with 4 Ta and 2 V. Through its 6 Se, V shares edges with 4 Ta and 2 V.", "The strongest bonds, judged by their lengths, form layers, and the shortest contact between those is Se–Se at 3.75 Å.", "In its magnetic order, a distortion strains the crystal by up to 0.3% and shifts atoms by up to 0.07 Å, which is averaged out in the structure that is given.", "It has no gap, as the valence and conduction bands overlap, by at least 0.09 eV.", "With spin–orbit coupling it has no gap, as the valence and conduction bands overlap by at least 0.08 eV. Without it there is none, as they overlap by at least 0.09 eV. The two overlaps come from different k-points, so a change in them needn't all be the coupling's."]}, "run_times": {"relaxation_and_ground_state": ["The learned potential PET-OMat, first guess at the structure, which DFT may not use (9 atoms): 8 s on 4 vCPUs (Intel Xeon).", "r²SCAN+rVV10 single point, 14 runs: from 10 s (9 atoms, 240 k-points, light settings) to 59 s (18 atoms, 120 k-points, spin-polarised, light settings) on 4 vCPUs, summing to 6.5 min.", "r²SCAN+rVV10 single point (18 atoms, 144 k-points, spin-polarised, light settings): 4 s on one H100 GPU.", "r²SCAN+rVV10 single point, 8 runs (spin-polarised, light settings): from 8 s (9 atoms, 288 k-points) to 77 s (36 atoms, 72 k-points) on 16 vCPUs, summing to 4.6 min.", "r²SCAN+rVV10 relaxation, 4 runs (spin-polarised): from 5 s (9 atoms, 450 k-points, 5 steps) to 8 s (36 atoms, 160 k-points, 2 steps) on one H100 GPU, summing to 25 s.", "r²SCAN+rVV10 relaxation, 3 runs (spin-polarised): from 67 s (18 atoms, 100 k-points, 12 steps) to 3.1 min (36 atoms, 60 k-points, 12 steps) on 16 vCPUs, summing to 6.5 min.", "r²SCAN+rVV10 single point with band energies, 3 runs (18 atoms, 320 k-points, spin-polarised): from 97 s (bands at 15 k-points) to 2.9 min (bands at 314 k-points) on 16 vCPUs (Intel Xeon), summing to 6.2 min.", "r²SCAN+rVV10 single point with density of states (18 atoms, 48 k-points, 384-point k-mesh for the density of states, spin-polarised): 26 s on 16 vCPUs (AMD EPYC).", "r²SCAN+rVV10+SOC single point with density of states (18 atoms, 48 k-points, 384-point k-mesh for the density of states): 15 min on 16 vCPUs (AMD EPYC).", "r²SCAN+rVV10+SOC single point with band energies (18 atoms, 48 k-points, bands at 12 k-points): 4.2 min on 16 vCPUs (AMD EPYC).", "Together these used 10 vCPU-hours and 29 s of an H100."]}}